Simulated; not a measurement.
{"formula": "Fe0.75Cd0.25Pt", "space_group": "P4/mmm", "property": "random alloy", "of": {"alloy": "Fe1-xCdxPt", "x": 0.25}, "method": {"name": "r²SCAN on a special quasirandom cell of 64 atoms, at 0 K and without the entropy of mixing", "program": "Our DFT code, and icet 4.0 for the arrangement", "known_error": "We have no test on such alloys, and in our tests on eight alloys of two metals, the mixing energy missed the measured or fitted one by 17 meV per atom on average, and by 48 in Cu–Au."}, "notes": ["The cell's spins were started in the ferromagnetic order that was found for FePt. No other start was tried, so a lower state may exist, and a real alloy's spins may be disordered. The mixing energy is taken from each end member's own lowest state, which for PtCd has no moments.", "In our tests on metals, r²SCAN made strong magnets' moments 14% too large on average, and gave moments to many that have no magnetic order, which can also shift a mixing energy.", "Spin–orbit coupling is left out, though it is strong on Pt, and can change or remove the moments, and with them the order and any gap.", "The distances are means over each shared site's 12 nearest atoms.", "The formation energy is relative to hcp Cd, ferromagnetic bcc Fe and fcc Pt.", "r²SCAN puts the magnetic metals Cr, Fe and Co too low in energy beside many of their compounds, so one that has been made can seem unstable, most of all where that element is among its competing phases. In our tests, the formation energies of CoSb, Co₂P, Zr₂Co, HfCo₂, FeGe, FeSi and Cr₃Si lay about 0.1 to 0.2 eV per atom above measured ones, but those of Pt's alloys with Cr or Fe (CrPt₃, FePt, FePt₃ and Fe₃Pt) lay about as far below."], "values": {"mixing_energy_meV_per_atom": 55.3, "interaction_parameter_eV_per_shared_site": 0.589, "formation_energy_eV_per_atom": -0.301, "net_spin_moment_μB_per_atom": 1.37, "mean_sizes_of_spin_moments_in_atomic_spheres_μB": {"Fe": 3.32, "Pt": 0.34}, "density_g_per_cm3": 14.91, "volume_Å3_per_atom": 14.76, "volume_above_vegards_law_percent": 0.8, "mean_nearest_neighbour_distances_Å": {"Fe–Fe": 2.76, "Fe–Cd": 2.88, "Fe–Pt": 2.71, "Cd–Cd": 2.87, "Cd–Pt": 2.78}}, "structure": {"cell": {"a": 2.808, "c": 3.745}, "sites": [[{"Fe": 0.75, "Cd": 0.25}, "1a", 0, 0, 0], ["Pt", "1d", 0.5, 0.5, 0.5]], "relaxed_in": "r²SCAN", "starting_structure": "one between the relaxed FePt and PtCd, both begun in the structure of FePt, which is a measured one from the Crystallography Open Database"}, "ground_state": {"method": "r²SCAN", "program": "our DFT code", "energy_above_hull_meV_per_atom": 55}, "repeats": [{"of": "a random alloy's supercell", "report": ["VASP and our DFT code each calculated the alloy's cell and its end members' again in r²SCAN, with the atoms held. The cell had fewer k-points than for its values, whose error the two codes share.", "VASP's mixing energy is 0.7 meV per atom lower, and its forces on the cell differ by up to 0.01 eV/Å.", "The cell's net moment is 87.7 μB in VASP, and 87.6 in our DFT code."], "run_times": {"this_calculation": ["Our DFT code, r²SCAN single point (64 atoms, 48 k-points, spin-polarised): 6.7 min on 16 vCPUs (Intel Xeon).", "Our DFT code, r²SCAN single point, 2 runs (2 atoms): 15 s (5,808 k-points) and 32 s (7,776 k-points, spin-polarised) on 4 vCPUs (Intel Xeon)."]}}], "notes_on_the_results": {"notes": ["The mixing energy takes the end members on the cell's own k-points, and would be 55.3 meV per atom with them on their usual meshes. In our tests on small cells of metals, the k-points left errors of up to 4 meV per atom in the mixing energy.", "The structure is the supercell's average, in FePt's symmetry, and the atoms lie up to 0.22 Å from its sites. A learned potential took the relaxation's first steps, and DFT finished it."]}, "run_times": {"this_property": ["Our DFT code, r²SCAN single point, 11 runs: from 5 s (2 atoms, 2,592 k-points, light settings) to 30 s (4 atoms, 1,600 k-points, spin-polarised, light settings) on 4 vCPUs, summing to 2.5 min.", "Our DFT code, r²SCAN single point (8 atoms, 648 k-points, spin-polarised, light settings): 5 s on 16 vCPUs (AMD EPYC).", "Our DFT code, r²SCAN relaxation, 4 runs (spin-polarised): from 22 s (4 atoms, 3,888 k-points, 5 steps) to 33 s (2 atoms, 3,042 k-points, 6 steps) on 4 vCPUs, summing to 1.8 min.", "Our DFT code, r²SCAN relaxation, 2 runs (2 atoms, spin-polarised): 9 s (7,436 k-points, 5 steps) and 10 s (7,776 k-points, 6 steps) on 16 vCPUs (Intel Xeon).", "Our DFT code, r²SCAN single point, 2 runs (spin-polarised, light settings): 10 s (2 atoms, 2,592 k-points) and 27 s (4 atoms, 1,296 k-points) on 4 vCPUs (Intel Xeon 6975P-C).", "Our DFT code, r²SCAN relaxation (4 atoms, 640 k-points, spin-polarised, 8 steps): 94 s on 4 vCPUs (Intel Xeon).", "Our DFT code, r²SCAN single point with band energies (2 atoms, 7,776 k-points, bands at 603 k-points, spin-polarised): 24 s on 4 vCPUs (Intel Xeon).", "Our DFT code, r²SCAN single point with density of states (2 atoms, 5,324 k-points, spin-polarised): 24 s on 4 vCPUs (Intel Xeon).", "Our DFT code, r²SCAN+SOC single point with density of states (2 atoms, 5,324 k-points): 20 s on 16 vCPUs (Intel Xeon).", "The learned potential PET-MAD, first guess at the structure, which DFT may not use (2 atoms): 16 s on 4 vCPUs (AMD EPYC).", "Our DFT code, r²SCAN single point, 5 runs (2 atoms): from 7 s (256 k-points, spin-polarised) to 44 s (3,840 k-points) on 4 vCPUs (Intel Xeon), summing to 79 s.", "Our DFT code, r²SCAN single point, 2 runs (spin-polarised): 30 s (2 atoms, 3,840 k-points) and 21 min (64 atoms, 120 k-points) on 16 vCPUs (Intel Xeon).", "Our DFT code, r²SCAN relaxation, 2 runs (2 atoms): 14 s (2,592 k-points, 6 steps) and 25 s (5,808 k-points, 5 steps) on 4 vCPUs (Intel Xeon).", "Our DFT code, r²SCAN relaxation (64 atoms, 48 k-points, spin-polarised, 5 steps): 23 min on 16 vCPUs (Intel Xeon).", "Our DFT code, r²SCAN single point with band energies (2 atoms, 1,280 k-points, bands at 520 k-points): 9 s on 4 vCPUs (Intel Xeon).", "The learned potential PET-OMat, relaxations of the shaken end members, with the choice of their supercell (64 atoms): 31 s on 4 vCPUs (AMD EPYC).", "icet and the learned potential PET-OMat, search for a special quasirandom structure, and its relaxation to start DFT from (64 atoms): 40 s on 4 vCPUs (AMD EPYC).", "Our DFT code, r²SCAN relaxation, unconverged (64 atoms, 48 k-points, spin-polarised, 6 steps): 15 min on 16 vCPUs (Intel Xeon).", "Together these used 17 vCPU-hours.", "Of these, the runs added for a random alloy's supercell (methods run: r²SCAN, a learned potential) used 17 vCPU-hours.", "A calculation may also rest on runs that weren't added for it.", "Its runs, timed or not, include those on its pure end members."]}}